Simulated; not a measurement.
{"material": "amorphous Ti₁₅Bi₉Si₅Te₇₁ oxide", "family": "optical oxide films and glasses", "design": {"base": "Te", "second": "Ti", "second_percent": 15, "third": "Si", "third_percent": 5, "fourth": "Bi", "fourth_percent": 9}, "nominal_atomic_percent": {"Bi": 3.05, "O": 66.16, "Si": 1.69, "Te": 24.03, "Ti": 5.08}, "method": "One cell of this glass, which learned potentials quenched from the melt and DFT then relaxed. One cell's values scatter about the glass's. Springs kept the hot anions from pairing. So fast a quench leaves more disorder than a real glass has, and the composition may really crystallise or unmix. VASP then calculated the cells in r²SCAN+rVV10 at one k-point, without spin. A cell counts as relaxed if no force is over 0.15 eV/Å. A learned potential proposes how the ions follow a strain or a field, and directions in which it slides are pinned. That can leave one cell's modulus a fifth too high. The moduli are Voigt's averages, an upper bound. Neighbours are counted within 1.32 times the cation's usual distance to its three nearest anions, and their means are over the cations. The mean bond length averages each kind of bond's median. The formation energy is from the elements' crystals and molecules, whose runs had their own cutoff and k-meshes, with no correction. The electrons' responses are plain r²SCAN's. The spectrum is of independent electrons on a finer mesh, with the empty bands raised by HSE06's shift. Tauc's line is fitted where α is 30,000 to 200,000 per cm, and no gap is given where it ends well below the cells' lowest transitions. The index is at 633 nm, from ε∞ in a finite field, with that spectrum's dispersion.", "check_against_measurements": {"summary": "Against measurements on dense films and bulk glasses of oxides and oxynitrides, this method's mean error, and its root-mean-square error in a change, were: density 1% low and 5% (45 cases); Young's modulus 18% low and 21% (29 cases); index 1% high and 3% (34 cases); dielectric constant κ 3% low and 37% (76 cases); Tauc gap 13% low and 23% (31 cases, and 1 with no value). Over amorphous materials of all sorts, they were 1% high and 2% for 50 bond lengths, and 1% high and 13% for 53 coordination numbers. No formation energy or thermal conductivity was compared.", "properties": {"density": {"bar": "met", "least_change_taken_as_resolved": "12%"}, "Young's modulus": {"bar": "missed, with an error in a change of 21% (23% among films), against a bar of 11% and 64% for predicting no change", "least_change_taken_as_resolved": "26%"}, "refractive index": {"bar": "missed, with an error in a change of 4.1% among films, against a bar of 3.5% and 19% for predicting no change", "least_change_taken_as_resolved": "7%"}, "dielectric constant κ": {"bar": "missed, with an error in a change of 37% (45% among films), against a bar of 15% and 90% for predicting no change", "least_change_taken_as_resolved": "57%"}, "Tauc gap": {"bar": "missed, with an error in a change of 23%, against a bar of 9% and 39% for predicting no change", "least_change_taken_as_resolved": "26%"}, "mean bond length": {"bar": "missed, with an error in a change of 2.7% among films, against a bar of 2% and 22% for predicting no change", "least_change_taken_as_resolved": "4%"}, "mean coordination number": {"bar": "missed, with an error in a change of 13% (15% among films), against a bar of 10% and 69% for predicting no change", "least_change_taken_as_resolved": "17%"}}}, "atoms_in_the_cell": {"Bi": 2, "O": 65, "Si": 2, "Te": 24, "Ti": 5}, "density_g_per_cm3": 5.453, "youngs_modulus_gpa": 57.817, "mean_coordination": 4.455, "mean_bond_length_angstrom": 1.984, "formation_energy_ev_per_atom": -1.559, "bulk_modulus_gpa": 36.195, "shear_modulus_gpa": 23.431, "failures": [], "structure_from_the_learned_potential": {"cubic_cell_side_angstrom": 11.314, "positions_angstrom": {"Bi": [[5.486, 4.501, 5.52], [2.442, 3.29, 11.199]], "O": [[6.674, 4.415, 9.21], [8.435, 4.763, 0.902], [7.763, 3.729, 3.364], [7.291, 8.212, 2.079], [4.775, 7.56, 0.207], [5.402, 0.103, 7.663], [5.892, 1.682, 3.416], [11.036, 2.989, 8.862], [6.456, 8.459, 4.62], [1.865, 3.077, 2.407], [10.006, 9.141, 1.08], [4.339, 3.176, 1.385], [11.101, 0.338, 9.317], [8.364, 0.73, 7.441], [5.275, 10.039, 1.333], [0.453, 5.579, 4.382], [8.377, 6.863, 5.454], [2.395, 8.056, 10.192], [1.724, 6.243, 1.852], [9.684, 5.035, 9.975], [2.495, 1.58, 7.151], [2.207, 0.323, 1.501], [2.767, 7.657, 7.096], [1.812, 0.626, 4.243], [2.804, 5.444, 10.869], [0.802, 6.026, 9.0], [9.86, 10.081, 7.257], [10.337, 3.365, 2.173], [0.363, 0.822, 6.795], [1.363, 9.804, 5.932], [2.267, 3.252, 8.853], [6.982, 1.886, 9.512], [7.448, 7.088, 9.814], [9.425, 8.886, 3.778], [9.586, 8.675, 9.672], [7.718, 1.917, 1.103], [4.034, 10.987, 5.451], [0.562, 9.723, 3.01], [2.512, 8.913, 1.413], [6.65, 6.316, 7.426], [4.502, 6.461, 5.394], [5.093, 9.055, 9.44], [7.72, 10.709, 2.394], [9.276, 5.223, 7.386], [4.555, 7.593, 2.757], [2.937, 10.165, 7.973], [6.66, 2.641, 6.775], [7.512, 9.488, 11.271], [0.334, 7.318, 6.525], [2.072, 7.463, 4.362], [4.098, 4.427, 7.183], [5.734, 5.354, 11.26], [7.338, 9.206, 7.724], [9.503, 2.476, 6.194], [8.775, 6.19, 3.037], [0.221, 2.851, 4.553], [9.807, 0.04, 4.598], [0.01, 1.492, 0.532], [0.366, 4.449, 0.142], [2.064, 1.02, 10.013], [6.313, 5.624, 2.456], [0.279, 4.436, 6.679], [4.028, 4.188, 3.895], [4.479, 3.142, 10.11], [4.529, 2.241, 5.669]], "Si": [[7.849, 5.039, 2.392], [6.825, 9.665, 1.48]], "Te": [[6.261, 3.256, 10.782], [0.636, 7.037, 3.102], [1.776, 6.184, 5.942], [8.435, 7.008, 7.315], [8.596, 10.22, 8.683], [9.874, 10.351, 2.662], [0.754, 0.002, 10.957], [5.641, 0.731, 5.761], [4.594, 8.117, 4.55], [2.369, 10.307, 2.815], [3.789, 9.199, 11.232], [3.929, 2.705, 8.016], [1.273, 6.552, 10.843], [10.286, 4.066, 5.339], [0.299, 2.049, 2.776], [9.927, 3.673, 0.126], [4.762, 9.555, 7.685], [4.639, 6.033, 1.512], [5.859, 6.216, 9.369], [8.069, 2.573, 7.999], [7.732, 1.778, 2.915], [8.758, 8.006, 11.276], [3.81, 2.511, 3.056], [1.321, 8.821, 7.567]], "Ti": [[0.944, 1.696, 8.443], [2.164, 0.171, 5.916], [10.794, 4.813, 8.541], [8.023, 7.728, 3.794], [9.964, 0.463, 6.279]]}}, "structure_relaxed_by_dft": {"cubic_cell_side_angstrom": 11.361, "positions_angstrom": {"Bi": [[5.488, 4.482, 5.544], [2.434, 3.307, 11.259]], "O": [[6.668, 4.445, 9.25], [8.527, 4.796, 0.915], [7.764, 3.747, 3.363], [7.349, 8.238, 2.105], [4.797, 7.587, 0.224], [5.409, 0.118, 7.676], [5.887, 1.714, 3.417], [11.082, 2.997, 8.887], [6.473, 8.413, 4.636], [1.874, 3.094, 2.421], [10.002, 9.247, 1.077], [4.332, 3.199, 1.376], [11.17, 0.373, 9.384], [8.392, 0.744, 7.493], [5.291, 10.037, 1.363], [0.484, 5.58, 4.397], [8.447, 6.926, 5.507], [2.43, 8.079, 10.261], [1.737, 6.251, 1.875], [9.721, 5.003, 9.987], [2.497, 1.629, 7.162], [2.24, 0.315, 1.536], [2.774, 7.701, 7.07], [1.807, 0.617, 4.281], [2.792, 5.464, 10.892], [0.797, 6.045, 9.038], [9.905, 10.144, 7.339], [10.377, 3.356, 2.189], [0.382, 0.802, 6.852], [1.344, 9.844, 5.932], [2.265, 3.264, 8.884], [6.989, 1.922, 9.527], [7.468, 7.097, 9.91], [9.47, 8.911, 3.785], [9.596, 8.736, 9.734], [7.731, 1.956, 1.131], [4.053, 11.068, 5.451], [0.548, 9.765, 2.964], [2.546, 8.955, 1.433], [6.706, 6.343, 7.482], [4.49, 6.462, 5.395], [5.09, 9.128, 9.464], [7.747, 10.747, 2.417], [9.322, 5.248, 7.409], [4.586, 7.579, 2.781], [2.947, 10.205, 7.935], [6.713, 2.654, 6.777], [7.519, 9.505, 11.337], [0.356, 7.331, 6.535], [2.065, 7.479, 4.373], [4.081, 4.43, 7.208], [5.721, 5.367, 11.286], [7.375, 9.284, 7.775], [9.577, 2.474, 6.234], [8.8, 6.202, 3.081], [0.227, 2.836, 4.562], [9.854, 0.017, 4.66], [0.121, 1.583, 0.508], [0.34, 4.472, 0.158], [2.109, 1.023, 10.05], [6.356, 5.654, 2.405], [0.271, 4.423, 6.699], [4.054, 4.193, 3.888], [4.478, 3.137, 10.14], [4.549, 2.265, 5.699]], "Si": [[7.89, 5.055, 2.392], [6.854, 9.692, 1.506]], "Te": [[6.246, 3.278, 10.792], [0.638, 7.018, 3.116], [1.808, 6.216, 5.947], [8.488, 7.015, 7.36], [8.621, 10.283, 8.744], [9.903, 10.388, 2.699], [0.785, 0.048, 11.005], [5.642, 0.744, 5.776], [4.615, 8.117, 4.562], [2.356, 10.341, 2.837], [3.821, 9.225, 11.32], [3.918, 2.72, 8.041], [1.291, 6.594, 10.859], [10.349, 4.039, 5.356], [0.308, 2.069, 2.77], [9.972, 3.689, 0.121], [4.79, 9.622, 7.714], [4.67, 6.051, 1.503], [5.895, 6.256, 9.414], [8.091, 2.575, 8.024], [7.735, 1.803, 2.935], [8.8, 8.071, 11.341], [3.823, 2.53, 3.046], [1.327, 8.853, 7.546]], "Ti": [[0.952, 1.719, 8.48], [2.156, 0.179, 5.95], [10.842, 4.822, 8.558], [8.066, 7.741, 3.823], [10.012, 0.456, 6.332]]}}, "run_times": ["melt and quench on the learned potential PET-MAD-S 1.6 (with VASP's single points, to correct its pressure), 6 runs (98 to 103 atoms): 5,442 to 6,014 s each on 4 vCPUs (AMD EPYC).", "r²SCAN+rVV10 relaxation in VASP, 6 runs (98 to 103 atoms): 427 to 1,624 s each on 16 vCPUs (AMD EPYC, Intel Xeon).", "r²SCAN response to a field in VASP, 4 runs (98 to 103 atoms): 845 to 1,872 s each on 16 vCPUs (AMD EPYC, Intel Xeon).", "r²SCAN response to a field in VASP (again, by damped steps, as the Born charges had missed their sum rule) (100 atoms): 2,418 s on 16 vCPUs (AMD EPYC).", "r²SCAN+rVV10 force constants in VASP, 4 runs (98 to 103 atoms): 550 to 703 s each on 16 vCPUs (AMD EPYC, Intel Xeon).", "r²SCAN+rVV10 elastic constants in VASP, 6 runs (98 to 103 atoms): 772 to 1,563 s each on 16 vCPUs (AMD EPYC, Intel Xeon).", "HSE06 levels in VASP, 4 runs (98 to 103 atoms): 183 to 309 s each on 16 vCPUs (AMD EPYC, Intel Xeon).", "r²SCAN optical spectrum in VASP, 4 runs (98 to 103 atoms): 593 to 729 s each on 16 vCPUs (AMD EPYC, Intel Xeon)."]}